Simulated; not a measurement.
{"formula": "CuMgVO4", "space_group": "Cmcm", "property": "point defect", "of": {"defect": "Mg on Cu's site"}, "method": {"name": "r²SCAN supercell at one k-point, searched from several starting structures in PBEsol, relaxed in VASP, given its energies by single points in our DFT code, corrected for its size, and set against HSE06's band edges", "program": "VASP 6.6.1 for the supercells' structures, with our DFT code for their energies, our DFT code for the band edges and the permittivity, our DFT code for the search for higher spins, and pydefect 0.10.1 for the correction", "known_error": "This sort of defect wasn't checked systematically, but donors' levels deeper than 0.1 eV were 0.4 eV from measured ones on average, and anion vacancies' 0.6 eV; formation energies were 0.5 eV off for Schottky and Frenkel pairs, nearly all in halides, and a like calculation of neutral oxygen vacancies was 0.8 eV off. All those tests but the oxygen vacancies' had VASP's energies for the supercells, and not our DFT code's. For those energies the cells weren't relaxed again in our DFT code, which would usually change the energies only slightly. A capture's relaxation and emission peak are more sensitive to that."}, "notes": ["Charges from +1 to −1 were calculated, in a supercell of 84 atoms whose images lie 9.6 Å apart. There, at one mean-value k-point, away from Γ, VASP relaxed 13 defect structures with PBEsol, and then, with r²SCAN, the best at each charge that the defect held. A relaxation stops, often at its first step in the second functional, once it is predicted to gain under 4 meV more in the first or 8 meV in the second, and that gain is counted. One that runs out of steps may have up to 50 meV left. The size correction (after Kumagai and Oba) uses a static permittivity of 9.6 to 16.5 by axis.", "The remaining notes are on the crystal's structure and ground state.", "r²SCAN binds monovalent Cu in oxides too weakly against divalent Cu and the metal, by about 0.1 eV for each Cu atom in our test against measurement. So it makes Cu₂O unstable against CuO and Cu, though the real one is stable.", "r²SCAN puts Cu's and Ag's filled d levels too high, so such a compound's gap is typically 0.8 to 1.5 eV too narrow, and can close."], "caution": "Some of these results are doubtful; see the notes after them.", "values": {"host_band_gap_eV": 2.64, "stable_charges": [1, 0], "further_charges_may_be_stable": true, "transition_levels": [{"charges": "+1/0", "above_valence_band_eV": 1.79, "below_conduction_band_eV": 0.85}], "formation_energy_with_fermi_level_at_valence_band_top_eV": {"+1": -0.22, "0": 1.57}, "formation_energy_with_fermi_level_in_mid_gap_eV": 1.1, "growth_for_these_energies": {"favours_the_defect": "most", "chemical_potentials_from_elements_at_0_K_eV": {"Mg": -4.76, "Cu": 0.0}, "in_equilibrium_with": ["the phases into which the crystal would decompose, in its place", "solid CuO from the Materials Project", "solid Mg₂V₂O₇ from the Materials Project", "solid Mg₃V₂O₈ from the Materials Project"]}, "opposite_growth": {"chemical_potentials_from_elements_at_0_K_eV": {"Mg": -4.92, "Cu": 0.0}, "in_equilibrium_with": ["the phases into which the crystal would decompose, in its place", "solid Mg₂V₂O₇ from the Materials Project", "solid Cu₂V₂O₇ from the Materials Project"], "adds_to_formation_energy_eV": 0.16}, "unpaired_electrons": {"+1": 0, "0": 1}, "capture_of_a_carrier": {"charge_before": 0, "captures": "hole", "zero_phonon_line_eV": 1.79, "relaxation_energy_eV": 0.66, "mean_phonon_energy_meV": 63, "huang_rhys_factor": null, "classical_barrier_to_nonradiative_capture_eV": null, "emission_peak_if_radiative_eV": 1.13, "emission_width_at_300_K_eV": 0.52}}, "structure": {"cell": {"a": 5.7, "b": 8.624, "c": 6.246}, "sites": [["Cu", "4c", 0, 0.3362, 0.25], ["Mg", "4a", 0, 0, 0], ["V", "4c", 0, 0.6436, 0.25], ["O", "8f", 0, 0.2412, 0.5299], ["O", "8g", 0.2479, 0.0231, 0.25]], "relaxed_in": "r²SCAN", "starting_structure": "a calculated one from the Materials Project"}, "ground_state": {"method": "r²SCAN", "program": "our DFT code", "energy_above_hull_meV_per_atom": 19, "magnetic_order": "none"}, "notes_on_the_results": {"notes": ["Aligned by the mean electrostatic potential, HSE06's valence-band top lies 0.94 eV below r²SCAN's, and its conduction-band bottom 0.35 eV above r²SCAN's, whose gap is 1.35 eV with the supercell's settings. Unless it is said below, a deep level stays put while those edges move, so its depth changes by that edge's shift.", "The formation energies and levels are from single points in our DFT code with r²SCAN, at the same k-point, on the structures that VASP relaxed: the perfect cell's and the defect's at charges of +1, 0 and −1. The elements' energies are our DFT code's too, as the chemical potentials are. The structures, the spins, the orbitals that decide which states count and the relaxation that follows a capture are VASP's. So are r²SCAN's own gap and band edges above, and the energy by which the perfect crystal traps a carrier, which therefore compares only roughly with the energies here.", "At a charge of +1, it has 4 O at 1.93 to 2.11 Å, where Cu had 4 O at 1.93 to 2.16 Å. At a charge of 0, with one unpaired electron and 78% of the atoms' spin on one V, it has 4 O at 1.95 to 1.98 Å, where Cu had 4 O at 1.93 to 2.16 Å. At a charge of −1, with two unpaired electrons and 72% of the atoms' spin on three V, it has 4 O at 1.94 to 1.99 Å, where Cu had 4 O at 1.93 to 2.16 Å.", "These energies put the crystal 19 meV per atom above its competing phases of other formulas, which is within the functional's error, so it is taken as level with them, which narrows the chemical potentials' range or fixes them.", "Where a closed shell's last filled and first empty orbitals lay close in energy and were at least partly localised, our DFT code relaxed it in r²SCAN both without spin and as a triplet. For the charge of −1, where they lay 0.06 eV apart, the triplet was then relaxed in VASP too, and there it lies 1.13 eV lower than the closed shell once the spread carriers have moved with the band edges (0.43 eV lower before), and so takes its place. No state with opposed spins and no net moment was sought.", "At a charge of 0 the defect can capture a hole from the valence-band top, which frees 1.79 eV. The atoms then move, by 3.1 amu^½ Å in mass-weighted distance, and give 0.66 eV to phonons, so the emission peaks at 1.13 eV. Of that relaxation, 0.19 eV is the correction for the cell's size, mostly for the ions' polarisation beyond it. The motion and its forces are only those within the cell. By the forces that set off that motion, the phonons' mean energy is 63 meV. That makes the band 0.48 eV wide at half its height in the cold, and 0.52 eV at 300 K. The classical barrier to capture and the Huang–Rhys factor are too sensitive to the small forces that were left on the initial structure to be given. Any error in HSE06's gap passes into these energies. Stiff modes rule the phonons' mean energy, so a Huang–Rhys factor made from it would be a lower bound. The hole is taken from its band's edge, though by this method it first traps itself in this crystal, by 0.19 eV, which would lower the zero-phonon line by as much. In our tests in GaN, this method's emission peaks were 0.15 to 0.9 eV too low.", "At a charge of −1 the extra electrons spread widely from each of the search's usual starting structures that settled in PBEsol, whose conduction band lies too low. A DX centre isn't ruled out.", "At a charge of −1, but for the move of the conduction-band bottom to HSE06's, electrons are bound hardly more deeply than in the perfect crystal, if at all, and may lie on the host. So that charge isn't counted. Whether a charge more negative than 0 is stable isn't known, since that turns on an energy that this method can't give.", "These numbers aren't settled, and are only for information. With the Fermi level at the valence-band top, the formation energy came out at 3.94 eV at a charge of −1. Counted from the valence-band top, the runs put the level (0/−1) at 2.37 eV.", "O₂ is taken as no richer than at 1000 K and 1 bar, and all else is at 0 K. With the Fermi level less than 0.22 eV above the valence-band top its energy is below zero, so it would form until it had pushed the Fermi level back.", "Each charge's spin was chosen at a k-point that splits degenerate levels, and in PBEsol unless another came close there or a triplet was run as above, so a higher one may be the true one. Only the nearest neighbours are listed, so longer bonds may be left out. In such a compound of V, HSE06's gap may be too wide as well as too narrow, and the levels' depths err with it. The edges' error also passes into the formation energies of charged states, and of those with a shallow or localised carrier."]}, "run_times": {"this_property": ["Our DFT code, r²SCAN single point (14 atoms, 60 k-points): 9 s on 4 vCPUs (AMD EPYC).", "Our DFT code, HSE06 single point with band energies (14 atoms, 180 k-points, bands at 3 k-points): 1.7 min on 16 vCPUs (AMD EPYC).", "Our DFT code, r²SCAN single point with band energies (14 atoms, 180 k-points, bands at 4 k-points): 14 s on 4 vCPUs (AMD EPYC).", "Our DFT code, r²SCAN DFPT Γ-point phonons, permittivity and Born charges with their ground state (14 atoms, 128 k-points, further k-points of its own for the field's response): 36 s on 16 vCPUs (AMD EPYC).", "pydefect, finite-size charge corrections, 15 runs: 1 to 3 s each on 4 vCPUs, summing to 32 s.", "Our DFT code, r²SCAN relaxation of a supercell's atoms, to compare its spins, 2 runs (84 atoms, 1 k-point): 70 s (2 steps) and 5.5 min (spin-polarised, 5 steps) on 4 vCPUs (Intel Xeon).", "Our DFT code, r²SCAN single point, 4 runs (84 atoms, 1 k-point): from 25 s to 4.7 min (spin-polarised, charged cell) on 4 vCPUs (Intel Xeon), summing to 7.5 min.", "Its runs, timed or not, include those on the perfect crystal, and any on an element, but not those behind its hull of competing phases."]}}